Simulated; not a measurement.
{"series": "Mg in the voids of amorphous equal alloys of Zr", "what_changes": "the other metal", "about": "These values are gathered from the members' own records, and the series may have further members that aren't given here. A pair of members is compared in the methods that have both. The methods disagree on it if two put it in opposite orders, each by more than any stated margin, and it's otherwise too close to tell if one is within that margin. Signs are counted likewise. A percentage is null where the mean size is within the margin. Agreement between methods doesn't show that they're right.", "quantities": [{"quantity": "the mean solution energy of an extra atom that was put into a void, against its element, in eV", "methods_and_checks": ["Plane-wave PAW DFT, on paths that a learned potential proposed, in cells of 100 to 120 atoms that learned potentials quenched. The other methods are single points on them, and PBEsol's and RPBE's are scaled to their own volumes. This missed its check. In 16 scored cases in glasses of metals alone, the main method's mean barrier was on average 48% from the measured activation energy of diffusion (Hahn et al., 1987; Dörner and Mehrer, 1991; Sharma et al., 1994; Faupel et al., 2003; Rigoni et al., 2024), and too low in all, where our mark was 20%. So these single hops' barriers and rates shouldn't be taken for those of long-range diffusion. Changes between guests in one glass were off by a mean of 0.18 eV, or 65% of their measured size, and 8 of the 8 over 0.3 eV had the right sign. Ag's mean barrier in CuZr was 32% over a doubtful measurement that we had set aside beforehand. No solution energy was checked. Sites differ, so in nitrides and carbides a case's mean solution energy has a standard error of about 0.24 eV (34% of its typical size), and its mean barrier one of 0.23 eV (18%). In other hosts those are 0.16 eV (26%) and 0.18 eV (16%)."], "members": [{"member": "amorphous Co₅₀Zr₅₀"}, {"member": "amorphous Ni₅₀Zr₅₀", "note": "In 3 of 6 places it took a host atom's site.", "r²SCAN": 0.59, "PBEsol": 0.65, "RPBE": 0.6}, {"member": "amorphous Cu₅₀Zr₅₀", "note": "In 2 of 6 places it took a host atom's site.", "r²SCAN": 0.82, "PBEsol": 0.86, "RPBE": 0.76}, {"member": "amorphous Ru₅₀Zr₅₀", "note": "In 2 of 6 places it took a host atom's site. Its record has doubts on 1 of 6 places.", "r²SCAN": 0.49, "PBEsol": 0.41, "RPBE": 0.43}]}, {"quantity": "the mean barrier of the lowest single hop that was found from where it came to rest, in eV", "methods_and_checks": ["Plane-wave PAW DFT, on paths that a learned potential proposed, in cells of 100 to 120 atoms that learned potentials quenched. The other methods are single points on them, and PBEsol's and RPBE's are scaled to their own volumes. This missed its check. In 16 scored cases in glasses of metals alone, the main method's mean barrier was on average 48% from the measured activation energy of diffusion (Hahn et al., 1987; Dörner and Mehrer, 1991; Sharma et al., 1994; Faupel et al., 2003; Rigoni et al., 2024), and too low in all, where our mark was 20%. So these single hops' barriers and rates shouldn't be taken for those of long-range diffusion. Changes between guests in one glass were off by a mean of 0.18 eV, or 65% of their measured size, and 8 of the 8 over 0.3 eV had the right sign. Ag's mean barrier in CuZr was 32% over a doubtful measurement that we had set aside beforehand. No solution energy was checked. Sites differ, so in nitrides and carbides a case's mean solution energy has a standard error of about 0.24 eV (34% of its typical size), and its mean barrier one of 0.23 eV (18%). In other hosts those are 0.16 eV (26%) and 0.18 eV (16%)."], "members": [{"member": "amorphous Co₅₀Zr₅₀"}, {"member": "amorphous Ni₅₀Zr₅₀", "note": "In 3 of 6 places it took a host atom's site.", "PBEsol": 1.03, "RPBE": 0.96}, {"member": "amorphous Cu₅₀Zr₅₀", "note": "In 2 of 6 places it took a host atom's site.", "r²SCAN": 0.73, "PBEsol": 0.67, "RPBE": 0.64}, {"member": "amorphous Ru₅₀Zr₅₀", "note": "In 2 of 6 places it took a host atom's site. Its record has doubts on 1 of 6 places.", "r²SCAN": 1.24, "PBEsol": 1.26, "RPBE": 1.18}]}, {"quantity": "the mean energy at that hop's top, against the guest's element, in eV", "methods_and_checks": ["Plane-wave PAW DFT, on paths that a learned potential proposed, in cells of 100 to 120 atoms that learned potentials quenched. The other methods are single points on them, and PBEsol's and RPBE's are scaled to their own volumes. This missed its check. In 16 scored cases in glasses of metals alone, the main method's mean barrier was on average 48% from the measured activation energy of diffusion (Hahn et al., 1987; Dörner and Mehrer, 1991; Sharma et al., 1994; Faupel et al., 2003; Rigoni et al., 2024), and too low in all, where our mark was 20%. So these single hops' barriers and rates shouldn't be taken for those of long-range diffusion. Changes between guests in one glass were off by a mean of 0.18 eV, or 65% of their measured size, and 8 of the 8 over 0.3 eV had the right sign. Ag's mean barrier in CuZr was 32% over a doubtful measurement that we had set aside beforehand. No solution energy was checked. Sites differ, so in nitrides and carbides a case's mean solution energy has a standard error of about 0.24 eV (34% of its typical size), and its mean barrier one of 0.23 eV (18%). In other hosts those are 0.16 eV (26%) and 0.18 eV (16%)."], "members": [{"member": "amorphous Co₅₀Zr₅₀"}, {"member": "amorphous Ni₅₀Zr₅₀", "note": "In 3 of 6 places it took a host atom's site.", "r²SCAN": 1.71, "PBEsol": 1.68, "RPBE": 1.56}, {"member": "amorphous Cu₅₀Zr₅₀", "note": "In 2 of 6 places it took a host atom's site.", "r²SCAN": 1.55, "PBEsol": 1.53, "RPBE": 1.4}, {"member": "amorphous Ru₅₀Zr₅₀", "note": "In 2 of 6 places it took a host atom's site. Its record has doubts on 1 of 6 places.", "r²SCAN": 1.73, "PBEsol": 1.67, "RPBE": 1.61}]}]}